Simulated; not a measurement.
{"material": "amorphous Ca₀.₇La₀.₃O₁.₁₅ on GaN", "family": "amorphous insulators on GaN and silicon carbide", "design": {"channel": "GaN", "host": "Ca", "guest": "La", "share": 0.3, "nitrogen": 0}, "what": "one periodic stack of amorphous Ca₀.₇La₀.₃O₁.₁₅ and GaN(0001), with two interfaces", "formula": "Ca37Ga120La16H18N120O70", "method": "Quenched from the melt with the learned potential PET-MAD, and partly relaxed in r²SCAN with the channel's inner planes held. The barriers use this stack's line-up, HSE06 edges for the channel, and dielectric-dependent PBE0 edges for the vibrating glass. The channel is two mirrored halves, whose backs are capped with hydrogen and face each other across a gap.", "check_against_measurements": {"summary": "Barriers for holes were compared with 18 photoemission values from three groups, mostly of simple oxides on GaN. A change of insulator within one group's values was 0.63 eV off, against 1.03 eV for predicting no change, but among the metal oxides alone it was hardly better than predicting no change. Barriers for electrons failed the same check (1.6 eV off, no better than no change), and oxynitrides, the interface's own dipole and the other properties are unchecked.", "properties": {"barrier for holes": {"bar": "missed, with an error in a change of 0.63 eV, where 0.5 was allowed and predicting no change gives 1.03", "least_change_taken_as_resolved": "0.65 eV"}}, "failed": {"barrier for electrons": "an error in a change of 1.63 eV, against a bar of 0.50 and 1.60 for predicting no change"}}, "known_limit": "Against 12 measured cases on GaN and SiC, ten of this method's conduction edges were within about 0.8 eV, as often high as low. MgO's was about 3 eV too low, and that of an oxide of Al and Ti 1.5 eV too high. So a change in the barrier for electrons between insulators was no better than predicting none.", "caveats": ["By our own rule, a cell is partly crystallised if its cations' strongest Bragg peak is over half a perfect crystal's. Glassy ones have 0.15 to 0.4 of it, and some lie between.", "The hybrid's gaps of these glasses can miss those of real films by about 2 eV either way. Silica's is 9.9 eV against a measured 8.9 (Afanas'ev and Stesmans, 2000), and MgO's barriers on GaN are 2.3 eV for holes and 0.1 for electrons, against a measured 1.2 and 2.8 (Supardan and colleagues, 2019)."], "quench_ps": 13.8, "partly_crystallised": false, "strongest_bragg_peak_of_the_cations": 0.386, "barriers_ev": {"electrons": 1.176, "holes": 0.416}, "r2scan_gap_at_one_k_point_ev": 1.733, "largest_force_left_ev_angstrom": 0.215, "structure_from_learned_potential": {"lattice_angstrom": [[9.567, 5.524, 0.0], [-9.567, 5.524, 0.0], [0.0, 0.0, 51.02]], "sites_fractional": [["Ga", 0.98, 0.4833, 0.5519], ["Ga", 0.1771, 0.8247, 0.5516], ["Ga", 0.9993, 0.9988, 0.5441], ["Ga", 0.173, 0.35, 0.5514], ["Ga", 0.3357, 0.6659, 0.5457], ["Ga", 0.3148, 0.1545, 0.5513], ["Ga", 0.5107, 0.4909, 0.5515], ["Ga", 0.6431, 0.8168, 0.5497], ["Ga", 0.5044, 0.0153, 0.5517], ["Ga", 0.6672, 0.3341, 0.5451], ["Ga", 0.8393, 0.6819, 0.5507], ["Ga", 0.8444, 0.1605, 0.5518], ["N", 0.1582, 0.6502, 0.5379], ["N", 0.3319, 0.9983, 0.5379], ["N", 0.1608, 0.174, 0.5372], ["N", 0.3474, 0.5037, 0.5374], ["N", 0.4929, 0.8422, 0.5365], ["N", 0.4909, 0.3173, 0.5371], ["N", 0.6659, 0.6638, 0.5372], ["N", 0.8229, 0.9844, 0.5375], ["N", 0.6789, 0.1708, 0.538], ["N", 0.829, 0.5078, 0.5372], ["N", 0.0135, 0.8373, 0.5372], ["N", 0.9998, 0.3306, 0.5374], ["Ga", 0.1646, 0.6645, 0.499], ["Ga", 0.3333, 0.9999, 0.4996], ["Ga", 0.1677, 0.1694, 0.4986], ["Ga", 0.3352, 0.4994, 0.4988], ["Ga", 0.4998, 0.8355, 0.4983], ["Ga", 0.4978, 0.3314, 0.4986], ["Ga", 0.6665, 0.6659, 0.4992], ["Ga", 0.8306, 0.9984, 0.4986], ["Ga", 0.6682, 0.1659, 0.499], ["Ga", 0.8344, 0.5023, 0.4986], ["Ga", 0.002, 0.8325, 0.4985], ["Ga", 0.0, 0.333, 0.4995], ["N", 0.0, 0.5, 0.4865], ["N", 0.1667, 0.8333, 0.4865], ["N", 0.0, 0.0, 0.4865], ["N", 0.1667, 0.3333, 0.4865], ["N", 0.3333, 0.6667, 0.4865], ["N", 0.3333, 0.1667, 0.4865], ["N", 0.5, 0.5, 0.4865], ["N", 0.6667, 0.8333, 0.4865], ["N", 0.5, 0.0, 0.4865], ["N", 0.6667, 0.3333, 0.4865], ["N", 0.8333, 0.6667, 0.4865], ["N", 0.8333, 0.1667, 0.4865], ["Ga", 0.0, 0.5, 0.4481], ["Ga", 0.1667, 0.8333, 0.4481], ["Ga", 0.0, 0.0, 0.4481], ["Ga", 0.1667, 0.3333, 0.4481], ["Ga", 0.3333, 0.6667, 0.4481], ["Ga", 0.3333, 0.1667, 0.4481], ["Ga", 0.5, 0.5, 0.4481], ["Ga", 0.6667, 0.8333, 0.4481], ["Ga", 0.5, 0.0, 0.4481], ["Ga", 0.6667, 0.3333, 0.4481], ["Ga", 0.8333, 0.6667, 0.4481], ["Ga", 0.8333, 0.1667, 0.4481], ["N", 0.1667, 0.6667, 0.4356], ["N", 0.3333, 1.0, 0.4356], ["N", 0.1667, 0.1667, 0.4356], ["N", 0.3333, 0.5, 0.4356], ["N", 0.5, 0.8333, 0.4356], ["N", 0.5, 0.3333, 0.4356], ["N", 0.6667, 0.6667, 0.4356], ["N", 0.8333, 1.0, 0.4356], ["N", 0.6667, 0.1667, 0.4356], ["N", 0.8333, 0.5, 0.4356], ["N", 0.0, 0.8333, 0.4356], ["N", 1.0, 0.3333, 0.4356], ["Ga", 0.1667, 0.6667, 0.3972], ["Ga", 0.3333, 1.0, 0.3972], ["Ga", 0.1667, 0.1667, 0.3972], ["Ga", 0.3333, 0.5, 0.3972], ["Ga", 0.5, 0.8333, 0.3972], ["Ga", 0.5, 0.3333, 0.3972], ["Ga", 0.6667, 0.6667, 0.3972], ["Ga", 0.8333, 1.0, 0.3972], ["Ga", 0.6667, 0.1667, 0.3972], ["Ga", 0.8333, 0.5, 0.3972], ["Ga", 0.0, 0.8333, 0.3972], ["Ga", 1.0, 0.3333, 0.3972], ["N", 0.0, 0.5, 0.3847], ["N", 0.1667, 0.8333, 0.3847], ["N", 0.0, 0.0, 0.3847], ["N", 0.1667, 0.3333, 0.3847], ["N", 0.3333, 0.6667, 0.3847], ["N", 0.3333, 0.1667, 0.3847], ["N", 0.5, 0.5, 0.3847], ["N", 0.6667, 0.8333, 0.3847], ["N", 0.5, 0.0, 0.3847], ["N", 0.6667, 0.3333, 0.3847], ["N", 0.8333, 0.6667, 0.3847], ["N", 0.8333, 0.1667, 0.3847], ["Ga", 0.0, 0.5, 0.3463], ["Ga", 0.1667, 0.8333, 0.3463], ["Ga", 0.0, 0.0, 0.3463], ["Ga", 0.1667, 0.3333, 0.3463], ["Ga", 0.3333, 0.6667, 0.3463], ["Ga", 0.3333, 0.1667, 0.3463], ["Ga", 0.5, 0.5, 0.3463], ["Ga", 0.6667, 0.8333, 0.3463], ["Ga", 0.5, 0.0, 0.3463], ["Ga", 0.6667, 0.3333, 0.3463], ["Ga", 0.8333, 0.6667, 0.3463], ["Ga", 0.8333, 0.1667, 0.3463], ["N", 0.1667, 0.6667, 0.3338], ["N", 0.3333, 1.0, 0.3338], ["N", 0.1667, 0.1667, 0.3338], ["N", 0.3333, 0.5, 0.3338], ["N", 0.5, 0.8333, 0.3338], ["N", 0.5, 0.3333, 0.3338], ["N", 0.6667, 0.6667, 0.3338], ["N", 0.8333, 1.0, 0.3338], ["N", 0.6667, 0.1667, 0.3338], ["N", 0.8333, 0.5, 0.3338], ["N", 0.0, 0.8333, 0.3338], ["N", 1.0, 0.3333, 0.3338], ["H", 0.3333, 1.0, 0.3138], ["H", 0.1667, 0.1667, 0.3138], ["H", 0.3333, 0.5, 0.3138], ["H", 0.5, 0.8333, 0.3138], ["H", 0.6667, 0.6667, 0.3138], ["H", 0.6667, 0.1667, 0.3138], ["H", 0.8333, 0.5, 0.3138], ["H", 0.0, 0.8333, 0.3138], ["H", 1.0, 0.3333, 0.3138], ["Ga", 0.0018, 0.5026, 0.0052], ["Ga", 0.1753, 0.851, 0.9984], ["Ga", 0.9935, 0.997, 0.0072], ["Ga", 0.1776, 0.331, 0.9969], ["Ga", 0.32, 0.6587, 0.9985], ["Ga", 0.3387, 0.1667, 0.0064], ["Ga", 0.5074, 0.5184, 0.0002], ["Ga", 0.6795, 0.8358, 0.9974], ["Ga", 0.5144, 0.9915, 0.9983], ["Ga", 0.6516, 0.3214, 0.9987], ["Ga", 0.8391, 0.6594, 0.9981], ["Ga", 0.8423, 0.185, 0.9974], ["N", 0.1638, 0.677, 0.0126], ["N", 0.3485, 0.0037, 0.0127], ["N", 0.1673, 0.1617, 0.0132], ["N", 0.3318, 0.4993, 0.0122], ["N", 0.5007, 0.8196, 0.0114], ["N", 0.4977, 0.3418, 0.013], ["N", 0.6811, 0.6722, 0.0127], ["N", 0.835, 0.013, 0.0126], ["N", 0.6693, 0.1656, 0.012], ["N", 0.8262, 0.4872, 0.0125], ["N", 0.001, 0.8328, 0.0124], ["N", 0.0141, 0.3399, 0.0119], ["Ga", 0.1682, 0.6691, 0.0513], ["Ga", 0.3357, 0.9986, 0.0514], ["Ga", 0.1669, 0.168, 0.0523], ["Ga", 0.333, 0.5, 0.0504], ["Ga", 0.5002, 0.8308, 0.0499], ["Ga", 0.502, 0.3367, 0.0516], ["Ga", 0.669, 0.6682, 0.0506], ["Ga", 0.8303, 0.0012, 0.0513], ["Ga", 0.6669, 0.1664, 0.0503], ["Ga", 0.831, 0.4983, 0.0512], ["Ga", 0.9998, 0.8308, 0.0513], ["Ga", 0.0014, 0.3323, 0.0509], ["N", 0.0, 0.5, 0.0634], ["N", 0.1667, 0.8333, 0.0634], ["N", 0.0, 0.0, 0.0634], ["N", 0.1667, 0.3333, 0.0634], ["N", 0.3333, 0.6667, 0.0634], ["N", 0.3333, 0.1667, 0.0634], ["N", 0.5, 0.5, 0.0634], ["N", 0.6667, 0.8333, 0.0634], ["N", 0.5, 0.0, 0.0634], ["N", 0.6667, 0.3333, 0.0634], ["N", 0.8333, 0.6667, 0.0634], ["N", 0.8333, 0.1667, 0.0634], ["Ga", 0.0, 0.5, 0.1018], ["Ga", 0.1667, 0.8333, 0.1018], ["Ga", 0.0, 0.0, 0.1018], ["Ga", 0.1667, 0.3333, 0.1018], ["Ga", 0.3333, 0.6667, 0.1018], ["Ga", 0.3333, 0.1667, 0.1018], ["Ga", 0.5, 0.5, 0.1018], ["Ga", 0.6667, 0.8333, 0.1018], ["Ga", 0.5, 0.0, 0.1018], ["Ga", 0.6667, 0.3333, 0.1018], ["Ga", 0.8333, 0.6667, 0.1018], ["Ga", 0.8333, 0.1667, 0.1018], ["N", 0.1667, 0.6667, 0.1144], ["N", 0.3333, 1.0, 0.1144], ["N", 0.1667, 0.1667, 0.1144], ["N", 0.3333, 0.5, 0.1144], ["N", 0.5, 0.8333, 0.1144], ["N", 0.5, 0.3333, 0.1144], ["N", 0.6667, 0.6667, 0.1144], ["N", 0.8333, 1.0, 0.1144], ["N", 0.6667, 0.1667, 0.1144], ["N", 0.8333, 0.5, 0.1144], ["N", 0.0, 0.8333, 0.1144], ["N", 1.0, 0.3333, 0.1144], ["Ga", 0.1667, 0.6667, 0.1527], ["Ga", 0.3333, 1.0, 0.1527], ["Ga", 0.1667, 0.1667, 0.1527], ["Ga", 0.3333, 0.5, 0.1527], ["Ga", 0.5, 0.8333, 0.1527], ["Ga", 0.5, 0.3333, 0.1527], ["Ga", 0.6667, 0.6667, 0.1527], ["Ga", 0.8333, 1.0, 0.1527], ["Ga", 0.6667, 0.1667, 0.1527], ["Ga", 0.8333, 0.5, 0.1527], ["Ga", 0.0, 0.8333, 0.1527], ["Ga", 1.0, 0.3333, 0.1527], ["N", 0.0, 0.5, 0.1653], ["N", 0.1667, 0.8333, 0.1653], ["N", 0.0, 0.0, 0.1653], ["N", 0.1667, 0.3333, 0.1653], ["N", 0.3333, 0.6667, 0.1653], ["N", 0.3333, 0.1667, 0.1653], ["N", 0.5, 0.5, 0.1653], ["N", 0.6667, 0.8333, 0.1653], ["N", 0.5, 0.0, 0.1653], ["N", 0.6667, 0.3333, 0.1653], ["N", 0.8333, 0.6667, 0.1653], ["N", 0.8333, 0.1667, 0.1653], ["Ga", 0.0, 0.5, 0.2036], ["Ga", 0.1667, 0.8333, 0.2036], ["Ga", 0.0, 0.0, 0.2036], ["Ga", 0.1667, 0.3333, 0.2036], ["Ga", 0.3333, 0.6667, 0.2036], ["Ga", 0.3333, 0.1667, 0.2036], ["Ga", 0.5, 0.5, 0.2036], ["Ga", 0.6667, 0.8333, 0.2036], ["Ga", 0.5, 0.0, 0.2036], ["Ga", 0.6667, 0.3333, 0.2036], ["Ga", 0.8333, 0.6667, 0.2036], ["Ga", 0.8333, 0.1667, 0.2036], ["N", 0.1667, 0.6667, 0.2162], ["N", 0.3333, 1.0, 0.2162], ["N", 0.1667, 0.1667, 0.2162], ["N", 0.3333, 0.5, 0.2162], ["N", 0.5, 0.8333, 0.2162], ["N", 0.5, 0.3333, 0.2162], ["N", 0.6667, 0.6667, 0.2162], ["N", 0.8333, 1.0, 0.2162], ["N", 0.6667, 0.1667, 0.2162], ["N", 0.8333, 0.5, 0.2162], ["N", 0.0, 0.8333, 0.2162], ["N", 1.0, 0.3333, 0.2162], ["H", 0.3333, 1.0, 0.2362], ["H", 0.1667, 0.1667, 0.2362], ["H", 0.3333, 0.5, 0.2362], ["H", 0.5, 0.8333, 0.2362], ["H", 0.6667, 0.6667, 0.2362], ["H", 0.6667, 0.1667, 0.2362], ["H", 0.8333, 0.5, 0.2362], ["H", 0.0, 0.8333, 0.2362], ["H", 1.0, 0.3333, 0.2362], ["O", 0.9915, 0.633, 0.7478], ["Ca", 0.6733, 0.849, 0.8298], ["O", 0.2835, 0.7743, 0.7702], ["Ca", 0.2325, 0.9338, 0.8873], ["O", 0.8769, 0.628, 0.9647], ["O", 0.2999, 0.9921, 0.6381], ["O", 0.3647, 0.8467, 0.9136], ["O", 0.9025, 0.4296, 0.5848], ["O", 0.2465, 0.6194, 0.9644], ["La", 0.5189, 0.8011, 0.6706], ["Ca", 0.9333, 0.0823, 0.6662], ["O", 0.9847, 0.5029, 0.9197], ["O", 0.5767, 0.9441, 0.8067], ["O", 0.6558, 0.4759, 0.9128], ["O", 0.1199, 0.7411, 0.8621], ["O", 0.8701, 0.7454, 0.5848], ["Ca", 0.1112, 0.5356, 0.6096], ["O", 0.5533, 0.7606, 0.5825], ["O", 0.2033, 0.414, 0.5855], ["O", 0.9877, 0.6297, 0.6303], ["La", 0.9598, 0.2777, 0.8455], ["Ca", 0.8486, 0.9241, 0.7233], ["Ca", 0.5168, 0.3335, 0.7591], ["O", 0.3566, 0.4886, 0.9143], ["Ca", 0.7636, 0.0425, 0.9394], ["O", 0.1325, 0.4943, 0.8233], ["La", 0.0884, 0.3688, 0.9282], ["Ca", 0.8792, 0.4416, 0.6556], ["Ca", 0.1095, 0.0357, 0.9402], ["Ca", 0.5339, 0.9237, 0.765], ["La", 0.5821, 0.2721, 0.8796], ["O", 0.776, 0.0555, 0.7515], ["Ca", 0.2235, 0.9609, 0.7636], ["La", 0.0903, 0.8553, 0.6159], ["Ca", 0.5536, 0.4149, 0.6665], ["O", 0.1085, 0.3701, 0.8783], ["Ca", 0.7412, 0.5126, 0.8278], ["O", 0.3547, 0.4097, 0.7538], ["O", 0.4672, 0.8196, 0.7178], ["O", 0.7791, 0.5277, 0.6794], ["O", 0.6733, 0.6649, 0.6323], ["O", 0.6362, 0.9622, 0.6318], ["Ca", 0.1037, 0.2113, 0.6085], ["Ca", 0.0803, 0.5904, 0.7872], ["O", 0.9942, 0.8228, 0.9151], ["O", 0.2026, 0.2894, 0.9631], ["O", 0.9449, 0.6544, 0.8074], ["La", 0.2127, 0.0497, 0.6814], ["Ca", 0.7727, 0.3718, 0.9393], ["O", 0.2433, 0.1157, 0.5852], ["O", 0.2275, 0.9866, 0.8088], ["O", 0.8445, 0.8581, 0.805], ["O", 0.0455, 0.3675, 0.766], ["O", 0.5397, 0.9568, 0.964], ["Ca", 0.2685, 0.1734, 0.832], ["Ca", 0.0897, 0.7095, 0.9418], ["O", 0.0109, 0.3276, 0.6415], ["Ca", 0.2281, 0.6044, 0.8614], ["O", 0.7927, 0.0311, 0.8598], ["O", 0.714, 0.6817, 0.7309], ["O", 0.4723, 0.7302, 0.8585], ["Ca", 0.4409, 0.049, 0.9398], ["Ca", 0.7843, 0.7294, 0.673], ["La", 0.4431, 0.3724, 0.9405], ["O", 0.5772, 0.2791, 0.9652], ["La", 0.5696, 0.9447, 0.8816], ["Ca", 0.3809, 0.9195, 0.8215], ["O", 0.319, 0.1502, 0.9173], ["Ca", 0.4272, 0.8611, 0.6092], ["O", 0.7565, 0.8661, 0.9647], ["Ca", 0.4797, 0.6053, 0.7248], ["Ca", 0.7658, 0.5386, 0.6079], ["O", 0.0104, 0.9551, 0.7558], ["Ca", 0.901, 0.9445, 0.8874], ["Ca", 0.9422, 0.0626, 0.7832], ["O", 0.8771, 0.1227, 0.5856], ["O", 0.9817, 0.9128, 0.6871], ["La", 0.8391, 0.7072, 0.7718], ["O", 0.99, 0.1254, 0.9187], ["O", 0.1312, 0.2218, 0.6902], ["O", 0.53, 0.0714, 0.5865], ["O", 0.5488, 0.4512, 0.5847], ["O", 0.659, 0.8175, 0.9098], ["O", 0.6906, 0.3185, 0.7326], ["O", 0.1257, 0.046, 0.8655], ["Ca", 0.8042, 0.5372, 0.7209], ["O", 0.2224, 0.5219, 0.7072], ["O", 0.2716, 0.9397, 0.7143], ["Ca", 0.2209, 0.4088, 0.793], ["O", 0.8674, 0.2447, 0.9627], ["La", 0.2149, 0.7122, 0.7265], ["O", 0.9877, 0.9997, 0.6293], ["O", 0.7855, 0.6924, 0.8592], ["O", 0.334, 0.647, 0.6341], ["O", 0.4399, 0.0423, 0.8612], ["Ca", 0.5578, 0.596, 0.8801], ["Ca", 0.8165, 0.2677, 0.759], ["O", 0.7353, 0.9126, 0.6834], ["O", 0.4623, 0.0981, 0.7578], ["La", 0.0138, 0.8446, 0.8334], ["La", 0.7629, 0.8731, 0.6095], ["O", 0.6586, 0.4825, 0.7874], ["O", 0.1995, 0.9173, 0.9647], ["O", 0.2137, 0.7899, 0.5856], ["O", 0.6436, 0.152, 0.9128], ["O", 0.7909, 0.3878, 0.8574], ["La", 0.4344, 0.2001, 0.6146], ["Ca", 0.4461, 0.5466, 0.6103], ["La", 0.4499, 0.7211, 0.9386], ["Ca", 0.751, 0.1927, 0.6101], ["Ca", 0.7692, 0.7079, 0.9374], ["Ca", 0.2369, 0.2611, 0.8864], ["O", 0.4928, 0.5807, 0.6811], ["O", 0.0987, 0.2112, 0.8154], ["La", 0.2393, 0.4329, 0.6665], ["La", 0.522, 0.1005, 0.7151], ["Ca", 0.9111, 0.6024, 0.885], ["O", 0.5256, 0.572, 0.9654], ["Ca", 0.1561, 0.3274, 0.7313], ["O", 0.4478, 0.221, 0.6913], ["O", 0.3465, 0.3353, 0.6362], ["O", 0.4372, 0.3538, 0.8609], ["O", 0.67, 0.3276, 0.6317]]}, "structure_after_r2scan": {"lattice_angstrom": [[9.567, 5.524, 0.0], [-9.567, 5.524, 0.0], [0.0, 0.0, 51.02]], "sites_fractional": [["Ga", 0.9802, 0.4856, 0.5517], ["Ga", 0.1741, 0.824, 0.552], ["Ga", 0.0003, 0.9999, 0.5454], ["Ga", 0.1708, 0.3522, 0.5514], ["Ga", 0.3479, 0.6715, 0.5499], ["Ga", 0.3121, 0.154, 0.5514], ["Ga", 0.5047, 0.49, 0.5518], ["Ga", 0.6397, 0.8161, 0.5485], ["Ga", 0.5014, 0.0163, 0.5516], ["Ga", 0.6703, 0.3365, 0.5464], ["Ga", 0.8363, 0.683, 0.5505], ["Ga", 0.8399, 0.1615, 0.5518], ["N", 0.1645, 0.6521, 0.5391], ["N", 0.3284, 0.9978, 0.5379], ["N", 0.1598, 0.1758, 0.5371], ["N", 0.345, 0.5042, 0.5375], ["N", 0.4942, 0.8472, 0.5357], ["N", 0.492, 0.3182, 0.5378], ["N", 0.6619, 0.6623, 0.5371], ["N", 0.823, 0.9851, 0.538], ["N", 0.6763, 0.1714, 0.5379], ["N", 0.8295, 0.5108, 0.5369], ["N", 0.0116, 0.8374, 0.5374], ["N", 0.9969, 0.3305, 0.5374], ["Ga", 0.1662, 0.6641, 0.5002], ["Ga", 0.3328, 0.9995, 0.4998], ["Ga", 0.1673, 0.1696, 0.4989], ["Ga", 0.3351, 0.5005, 0.4994], ["Ga", 0.4986, 0.8354, 0.4983], ["Ga", 0.498, 0.3313, 0.4993], ["Ga", 0.6659, 0.6653, 0.4992], ["Ga", 0.8309, 0.9982, 0.4991], ["Ga", 0.6678, 0.166, 0.4993], ["Ga", 0.8339, 0.5023, 0.4988], ["Ga", 0.0022, 0.8328, 0.4989], ["Ga", 0.9999, 0.333, 0.4996], ["N", 0.0, 0.5, 0.4865], ["N", 0.1667, 0.8333, 0.4865], ["N", 0.0, 0.0, 0.4865], ["N", 0.1667, 0.3333, 0.4865], ["N", 0.3333, 0.6667, 0.4865], ["N", 0.3333, 0.1667, 0.4865], ["N", 0.5, 0.5, 0.4865], ["N", 0.6667, 0.8333, 0.4865], ["N", 0.5, 0.0, 0.4865], ["N", 0.6667, 0.3333, 0.4865], ["N", 0.8333, 0.6667, 0.4865], ["N", 0.8333, 0.1667, 0.4865], ["Ga", 0.0, 0.5, 0.4481], ["Ga", 0.1667, 0.8333, 0.4481], ["Ga", 0.0, 0.0, 0.4481], ["Ga", 0.1667, 0.3333, 0.4481], ["Ga", 0.3333, 0.6667, 0.4481], ["Ga", 0.3333, 0.1667, 0.4481], ["Ga", 0.5, 0.5, 0.4481], ["Ga", 0.6667, 0.8333, 0.4481], ["Ga", 0.5, 0.0, 0.4481], ["Ga", 0.6667, 0.3333, 0.4481], ["Ga", 0.8333, 0.6667, 0.4481], ["Ga", 0.8333, 0.1667, 0.4481], ["N", 0.1667, 0.6667, 0.4356], ["N", 0.3333, 1.0, 0.4356], ["N", 0.1667, 0.1667, 0.4356], ["N", 0.3333, 0.5, 0.4356], ["N", 0.5, 0.8333, 0.4356], ["N", 0.5, 0.3333, 0.4356], ["N", 0.6667, 0.6667, 0.4356], ["N", 0.8333, 1.0, 0.4356], ["N", 0.6667, 0.1667, 0.4356], ["N", 0.8333, 0.5, 0.4356], ["N", 0.0, 0.8333, 0.4356], ["N", 1.0, 0.3333, 0.4356], ["Ga", 0.1667, 0.6667, 0.3972], ["Ga", 0.3333, 1.0, 0.3972], ["Ga", 0.1667, 0.1667, 0.3972], ["Ga", 0.3333, 0.5, 0.3972], ["Ga", 0.5, 0.8333, 0.3972], ["Ga", 0.5, 0.3333, 0.3972], ["Ga", 0.6667, 0.6667, 0.3972], ["Ga", 0.8333, 1.0, 0.3972], ["Ga", 0.6667, 0.1667, 0.3972], ["Ga", 0.8333, 0.5, 0.3972], ["Ga", 0.0, 0.8333, 0.3972], ["Ga", 1.0, 0.3333, 0.3972], ["N", 0.0, 0.5, 0.3847], ["N", 0.1667, 0.8333, 0.3847], ["N", 0.0, 0.0, 0.3847], ["N", 0.1667, 0.3333, 0.3847], ["N", 0.3333, 0.6667, 0.3847], ["N", 0.3333, 0.1667, 0.3847], ["N", 0.5, 0.5, 0.3847], ["N", 0.6667, 0.8333, 0.3847], ["N", 0.5, 0.0, 0.3847], ["N", 0.6667, 0.3333, 0.3847], ["N", 0.8333, 0.6667, 0.3847], ["N", 0.8333, 0.1667, 0.3847], ["Ga", 0.0, 0.5, 0.3463], ["Ga", 0.1667, 0.8333, 0.3463], ["Ga", 0.0, 0.0, 0.3463], ["Ga", 0.1667, 0.3333, 0.3463], ["Ga", 0.3333, 0.6667, 0.3463], ["Ga", 0.3333, 0.1667, 0.3463], ["Ga", 0.5, 0.5, 0.3463], ["Ga", 0.6667, 0.8333, 0.3463], ["Ga", 0.5, 0.0, 0.3463], ["Ga", 0.6667, 0.3333, 0.3463], ["Ga", 0.8333, 0.6667, 0.3463], ["Ga", 0.8333, 0.1667, 0.3463], ["N", 0.1667, 0.6667, 0.3338], ["N", 0.3333, 1.0, 0.3338], ["N", 0.1667, 0.1667, 0.3338], ["N", 0.3333, 0.5, 0.3338], ["N", 0.5, 0.8333, 0.3338], ["N", 0.5, 0.3333, 0.3338], ["N", 0.6667, 0.6667, 0.3338], ["N", 0.8333, 1.0, 0.3338], ["N", 0.6667, 0.1667, 0.3338], ["N", 0.8333, 0.5, 0.3338], ["N", 0.0, 0.8333, 0.3338], ["N", 1.0, 0.3333, 0.3338], ["H", 0.3333, 1.0, 0.3138], ["H", 0.1667, 0.1667, 0.3138], ["H", 0.3333, 0.5, 0.3138], ["H", 0.5, 0.8333, 0.3138], ["H", 0.6667, 0.6667, 0.3138], ["H", 0.6667, 0.1667, 0.3138], ["H", 0.8333, 0.5, 0.3138], ["H", 0.0, 0.8333, 0.3138], ["H", 1.0, 0.3333, 0.3138], ["Ga", 0.0015, 0.5025, 0.0042], ["Ga", 0.174, 0.851, 0.9989], ["Ga", 0.9748, 0.9836, 0.0005], ["Ga", 0.1761, 0.328, 0.9972], ["Ga", 0.3191, 0.6572, 0.9984], ["Ga", 0.3337, 0.1643, 0.0051], ["Ga", 0.5085, 0.522, 0.9999], ["Ga", 0.6854, 0.8398, 0.9986], ["Ga", 0.5159, 0.9907, 0.9985], ["Ga", 0.6497, 0.3209, 0.999], ["Ga", 0.8425, 0.659, 0.9983], ["Ga", 0.8415, 0.1861, 0.9982], ["N", 0.1639, 0.6764, 0.0126], ["N", 0.3496, 0.0042, 0.0126], ["N", 0.1575, 0.1523, 0.0117], ["N", 0.3319, 0.4986, 0.0121], ["N", 0.5007, 0.8178, 0.0115], ["N", 0.4946, 0.3417, 0.0125], ["N", 0.683, 0.6736, 0.0127], ["N", 0.8309, 0.0155, 0.0139], ["N", 0.6678, 0.1661, 0.0123], ["N", 0.8254, 0.4855, 0.0127], ["N", 0.0001, 0.832, 0.0126], ["N", 0.0146, 0.341, 0.0121], ["Ga", 0.1676, 0.6691, 0.051], ["Ga", 0.336, 0.9991, 0.0511], ["Ga", 0.1637, 0.1648, 0.0507], ["Ga", 0.3329, 0.4998, 0.0502], ["Ga", 0.5004, 0.8306, 0.0499], ["Ga", 0.5008, 0.3362, 0.0511], ["Ga", 0.6694, 0.6684, 0.0506], ["Ga", 0.8321, 0.002, 0.0513], ["Ga", 0.6669, 0.1662, 0.0503], ["Ga", 0.8312, 0.4983, 0.051], ["Ga", 0.9998, 0.8327, 0.0506], ["Ga", 0.0017, 0.3327, 0.0507], ["N", 0.0, 0.5, 0.0634], ["N", 0.1667, 0.8333, 0.0634], ["N", 0.0, 0.0, 0.0634], ["N", 0.1667, 0.3333, 0.0634], ["N", 0.3333, 0.6667, 0.0634], ["N", 0.3333, 0.1667, 0.0634], ["N", 0.5, 0.5, 0.0634], ["N", 0.6667, 0.8333, 0.0634], ["N", 0.5, 0.0, 0.0634], ["N", 0.6667, 0.3333, 0.0634], ["N", 0.8333, 0.6667, 0.0634], ["N", 0.8333, 0.1667, 0.0634], ["Ga", 0.0, 0.5, 0.1018], ["Ga", 0.1667, 0.8333, 0.1018], ["Ga", 0.0, 0.0, 0.1018], ["Ga", 0.1667, 0.3333, 0.1018], ["Ga", 0.3333, 0.6667, 0.1018], ["Ga", 0.3333, 0.1667, 0.1018], ["Ga", 0.5, 0.5, 0.1018], ["Ga", 0.6667, 0.8333, 0.1018], ["Ga", 0.5, 0.0, 0.1018], ["Ga", 0.6667, 0.3333, 0.1018], ["Ga", 0.8333, 0.6667, 0.1018], ["Ga", 0.8333, 0.1667, 0.1018], ["N", 0.1667, 0.6667, 0.1144], ["N", 0.3333, 1.0, 0.1144], ["N", 0.1667, 0.1667, 0.1144], ["N", 0.3333, 0.5, 0.1144], ["N", 0.5, 0.8333, 0.1144], ["N", 0.5, 0.3333, 0.1144], ["N", 0.6667, 0.6667, 0.1144], ["N", 0.8333, 1.0, 0.1144], ["N", 0.6667, 0.1667, 0.1144], ["N", 0.8333, 0.5, 0.1144], ["N", 0.0, 0.8333, 0.1144], ["N", 1.0, 0.3333, 0.1144], ["Ga", 0.1667, 0.6667, 0.1527], ["Ga", 0.3333, 1.0, 0.1527], ["Ga", 0.1667, 0.1667, 0.1527], ["Ga", 0.3333, 0.5, 0.1527], ["Ga", 0.5, 0.8333, 0.1527], ["Ga", 0.5, 0.3333, 0.1527], ["Ga", 0.6667, 0.6667, 0.1527], ["Ga", 0.8333, 1.0, 0.1527], ["Ga", 0.6667, 0.1667, 0.1527], ["Ga", 0.8333, 0.5, 0.1527], ["Ga", 0.0, 0.8333, 0.1527], ["Ga", 1.0, 0.3333, 0.1527], ["N", 0.0, 0.5, 0.1653], ["N", 0.1667, 0.8333, 0.1653], ["N", 0.0, 0.0, 0.1653], ["N", 0.1667, 0.3333, 0.1653], ["N", 0.3333, 0.6667, 0.1653], ["N", 0.3333, 0.1667, 0.1653], ["N", 0.5, 0.5, 0.1653], ["N", 0.6667, 0.8333, 0.1653], ["N", 0.5, 0.0, 0.1653], ["N", 0.6667, 0.3333, 0.1653], ["N", 0.8333, 0.6667, 0.1653], ["N", 0.8333, 0.1667, 0.1653], ["Ga", 0.0, 0.5, 0.2036], ["Ga", 0.1667, 0.8333, 0.2036], ["Ga", 0.0, 0.0, 0.2036], ["Ga", 0.1667, 0.3333, 0.2036], ["Ga", 0.3333, 0.6667, 0.2036], ["Ga", 0.3333, 0.1667, 0.2036], ["Ga", 0.5, 0.5, 0.2036], ["Ga", 0.6667, 0.8333, 0.2036], ["Ga", 0.5, 0.0, 0.2036], ["Ga", 0.6667, 0.3333, 0.2036], ["Ga", 0.8333, 0.6667, 0.2036], ["Ga", 0.8333, 0.1667, 0.2036], ["N", 0.1667, 0.6667, 0.2162], ["N", 0.3333, 1.0, 0.2162], ["N", 0.1667, 0.1667, 0.2162], ["N", 0.3333, 0.5, 0.2162], ["N", 0.5, 0.8333, 0.2162], ["N", 0.5, 0.3333, 0.2162], ["N", 0.6667, 0.6667, 0.2162], ["N", 0.8333, 1.0, 0.2162], ["N", 0.6667, 0.1667, 0.2162], ["N", 0.8333, 0.5, 0.2162], ["N", 0.0, 0.8333, 0.2162], ["N", 1.0, 0.3333, 0.2162], ["H", 0.3333, 1.0, 0.2362], ["H", 0.1667, 0.1667, 0.2362], ["H", 0.3333, 0.5, 0.2362], ["H", 0.5, 0.8333, 0.2362], ["H", 0.6667, 0.6667, 0.2362], ["H", 0.6667, 0.1667, 0.2362], ["H", 0.8333, 0.5, 0.2362], ["H", 0.0, 0.8333, 0.2362], ["H", 1.0, 0.3333, 0.2362], ["O", 0.973, 0.6239, 0.7491], ["Ca", 0.659, 0.8376, 0.8309], ["O", 0.2657, 0.7715, 0.7714], ["Ca", 0.2271, 0.9317, 0.8882], ["O", 0.8796, 0.6218, 0.965], ["O", 0.2821, 0.9887, 0.6369], ["O", 0.3462, 0.8399, 0.9158], ["O", 0.8866, 0.4244, 0.5835], ["O", 0.2437, 0.6158, 0.9646], ["La", 0.499, 0.799, 0.6722], ["Ca", 0.9144, 0.0759, 0.6672], ["O", 0.9842, 0.5036, 0.9199], ["O", 0.5445, 0.9174, 0.8096], ["O", 0.654, 0.4744, 0.9137], ["O", 0.1219, 0.7419, 0.862], ["O", 0.853, 0.75, 0.5843], ["Ca", 0.093, 0.5413, 0.6101], ["O", 0.5152, 0.7392, 0.5794], ["O", 0.1916, 0.4173, 0.5855], ["O", 0.9636, 0.6305, 0.6298], ["La", 0.9581, 0.2777, 0.8462], ["Ca", 0.8291, 0.9214, 0.7248], ["Ca", 0.5028, 0.3315, 0.7608], ["O", 0.3548, 0.4849, 0.9148], ["Ca", 0.7694, 0.0418, 0.9405], ["O", 0.1293, 0.493, 0.8245], ["La", 0.0863, 0.368, 0.9286], ["Ca", 0.8576, 0.4427, 0.6551], ["Ca", 0.1063, 0.0333, 0.941], ["Ca", 0.5156, 0.9211, 0.7676], ["La", 0.5772, 0.2678, 0.8805], ["O", 0.7593, 0.0527, 0.754], ["Ca", 0.2061, 0.9565, 0.7653], ["La", 0.0663, 0.8591, 0.6156], ["Ca", 0.531, 0.4095, 0.6681], ["O", 0.107, 0.3698, 0.8795], ["Ca", 0.7293, 0.5057, 0.8287], ["O", 0.342, 0.4075, 0.7544], ["O", 0.4505, 0.819, 0.7196], ["O", 0.7569, 0.5245, 0.6796], ["O", 0.655, 0.6714, 0.6322], ["O", 0.6147, 0.9629, 0.6319], ["Ca", 0.0759, 0.2175, 0.6096], ["Ca", 0.0669, 0.5849, 0.7886], ["O", 0.9958, 0.8237, 0.9156], ["O", 0.2076, 0.2927, 0.9632], ["O", 0.9308, 0.6492, 0.8085], ["La", 0.1938, 0.0453, 0.6828], ["Ca", 0.7728, 0.3726, 0.9396], ["O", 0.2269, 0.1085, 0.5845], ["O", 0.2141, 0.9834, 0.8104], ["O", 0.8319, 0.8555, 0.8061], ["O", 0.034, 0.3627, 0.7673], ["O", 0.5523, 0.9541, 0.9646], ["Ca", 0.2609, 0.1729, 0.8326], ["Ca", 0.0978, 0.7131, 0.9411], ["O", 0.9959, 0.3353, 0.6406], ["Ca", 0.2262, 0.6002, 0.8627], ["O", 0.7853, 0.0243, 0.8607], ["O", 0.7004, 0.6799, 0.7314], ["O", 0.4719, 0.7227, 0.8634], ["Ca", 0.4414, 0.0457, 0.9408], ["Ca", 0.7607, 0.7263, 0.674], ["La", 0.4444, 0.3727, 0.9414], ["O", 0.5749, 0.2748, 0.9655], ["La", 0.571, 0.9468, 0.8822], ["Ca", 0.3554, 0.9049, 0.8246], ["O", 0.322, 0.1525, 0.9184], ["Ca", 0.3961, 0.8727, 0.613], ["O", 0.84, 0.8989, 0.9703], ["Ca", 0.465, 0.6036, 0.7262], ["Ca", 0.7434, 0.5456, 0.6086], ["O", 0.9944, 0.9528, 0.7565], ["Ca", 0.9007, 0.9464, 0.8884], ["Ca", 0.9294, 0.0604, 0.7844], ["O", 0.8595, 0.1232, 0.5861], ["O", 0.9611, 0.9103, 0.6868], ["La", 0.8237, 0.7025, 0.773], ["O", 0.9917, 0.1269, 0.9192], ["O", 0.1127, 0.2196, 0.6906], ["O", 0.5166, 0.0736, 0.5862], ["O", 0.5285, 0.4495, 0.5858], ["O", 0.6695, 0.8306, 0.9156], ["O", 0.6734, 0.3162, 0.7337], ["O", 0.1213, 0.0451, 0.8666], ["Ca", 0.7889, 0.5343, 0.7212], ["O", 0.2086, 0.5193, 0.7085], ["O", 0.2529, 0.9369, 0.7154], ["Ca", 0.2122, 0.4055, 0.7935], ["O", 0.8691, 0.2473, 0.9635], ["La", 0.1996, 0.7094, 0.7281], ["O", 0.9615, 0.0006, 0.6287], ["O", 0.7792, 0.685, 0.8608], ["O", 0.3128, 0.6484, 0.6351], ["O", 0.436, 0.0376, 0.8632], ["Ca", 0.5544, 0.583, 0.8807], ["Ca", 0.8081, 0.2695, 0.7587], ["O", 0.715, 0.9119, 0.6847], ["O", 0.4438, 0.0952, 0.7597], ["La", 0.002, 0.8422, 0.8342], ["La", 0.7365, 0.8759, 0.6094], ["O", 0.6417, 0.483, 0.7892], ["O", 0.2012, 0.919, 0.9652], ["O", 0.1935, 0.7887, 0.5868], ["O", 0.6405, 0.1471, 0.9138], ["O", 0.7864, 0.3819, 0.858], ["La", 0.4148, 0.2058, 0.6149], ["Ca", 0.4227, 0.5465, 0.6108], ["La", 0.4376, 0.7123, 0.9362], ["Ca", 0.7322, 0.1965, 0.6097], ["Ca", 0.7774, 0.7105, 0.9383], ["Ca", 0.233, 0.2576, 0.8876], ["O", 0.4772, 0.5806, 0.682], ["O", 0.0905, 0.2091, 0.8164], ["La", 0.2197, 0.4328, 0.6674], ["La", 0.5018, 0.0958, 0.7171], ["Ca", 0.9111, 0.5981, 0.8848], ["O", 0.5385, 0.5876, 0.9652], ["Ca", 0.1423, 0.3235, 0.732], ["O", 0.4288, 0.2122, 0.6909], ["O", 0.3287, 0.337, 0.6371], ["O", 0.435, 0.3508, 0.8619], ["O", 0.652, 0.3317, 0.6309]]}, "definitions": "The barrier for holes is the channel's valence edge less the insulator's, and that for electrons is the insulator's conduction edge less the channel's. By our own rule, the glass's valence edge passes over one filled level for every 20 anions, which in oxides usually puts it 0.2 to 0.7 eV under the highest, and with nitrogen can put it further. Its conduction edge passes over up to as many empty levels that are spread over fewer than ten atoms.", "run_times": ["r²SCAN and HSE06 on the channel's crystal (4 atoms): 11 s on 16 vCPUs (Intel Xeon).", "melt, quench and vibrations of the glass with PET-MAD, 6 runs (101 atoms): 1,682 to 1,901 s each on 4 vCPUs (AMD EPYC).", "r²SCAN relaxation of the glass in the DFT code, 6 runs (101 atoms): 127 to 411 s each on 16 vCPUs (AMD EPYC, Intel Xeon).", "levels of the glass in the DFT code, once with HSE06 and twice with dielectric-dependent PBE0, 6 runs (101 atoms): 355 to 409 s each on 16 vCPUs (AMD EPYC).", "melt and quench of the insulator on the channel with PET-MAD, 10 runs (291 atoms): 1,106 to 3,880 s each on 16 vCPUs (AMD EPYC).", "r²SCAN relaxation of the stack in the DFT code, 10 runs (381 atoms): 609 to 1,574 s each on 16 vCPUs (AMD EPYC, Intel Xeon)."]}